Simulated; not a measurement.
{"formula": "Cs2VSe3", "space_group": "Cmcm", "property": "orbital make-up of the electronic states", "method": {"name": "r²SCAN+rVV10, with Löwdin's projections of the states", "program": "our DFT code", "known_error": "In our tests on 61 crystals, our DFT code and VASP agreed within 0.05 eV on a centre and 1 point on a share nine times in ten, but another choice of orbitals often changes a share by 10 to 60% of itself, and typically moves a centre by 0.1 eV, or by 0.3 for an early metal's d and 0.7 for a metal's p."}, "notes": ["Our DFT code projects the states on free atoms' orbitals, made orthogonal by Löwdin's method, and our own script averages over energy, so counts and shares are approximate.", "A shell's centre is the mean energy of the middle 80% of its filled states, over all its element's atoms, and its marks are the means around their 10% and 90% points. Its count includes its share of the bonds, so a formally empty shell has one too.", "Energies are from the valence-band top, and states are counted down to −17 eV. A shell may have gaps between its marks, so its centre is a mean and needn't be a level. Weight in a distant band can pull a mark far out, and the centre too.", "The shares of the highest filled and the lowest empty state are means over any states that are degenerate with them. Those within 0.3 eV can differ, since a flatter band nearby can outweigh that state.", "The rest of the states lies in shells that aren't named, such as most elements' outer s, or in no orbital, as between the atoms. Most metals' empty p shells aren't projected on, so their neighbours' counts and shares take in part of that weight.", "The empty d shell of Cs isn't projected on, so the other atoms' shares take in part of that weight.", "These states are calculated without spin–orbit coupling, which would split Cs 5p and Se 4p.", "The remaining notes are on the crystal's structure and ground state.", "Without a U, the gap in r²SCAN+rVV10 of a compound with moments on an open d shell can be several times too narrow.", "r²SCAN+rVV10 can choose the wrong magnetic order, or give one to a crystal that really has none."], "caution": "The crystal's structure or ground state is in some doubt; see the notes after the results.", "structure": {"cell": {"a": 12.595, "b": 9.411, "c": 6.786}, "sites": [["Cs", "8g", 0.1556, 0.1666, 0.25], ["V", "4c", 0, 0.5851, 0.25], ["Se", "4c", 0, 0.8295, 0.25], ["Se", "8e", 0.3717, 0, 0]], "relaxed_in": "r²SCAN+rVV10", "starting_structure": "a calculated one from the Open Quantum Materials Database"}, "values": {"filled_shells": {"Cs 5p": {"electrons_per_atom": 6.0, "centre_eV": -8.6, "lower_mark_eV": -9.0, "upper_mark_eV": -8.4}, "V 3d": {"electrons_per_atom": 3.7, "centre_eV": -1.78, "lower_mark_eV": -4.3, "upper_mark_eV": 0.0}, "Se 4p": {"electrons_per_atom": 4.8, "centre_eV": -2.09, "lower_mark_eV": -3.6, "upper_mark_eV": -0.8}}, "shares_within_0.3_eV_of_the_valence_band_top_percent": {"V 3d": 65, "Se 4p": 33, "the rest": 3}, "shares_within_0.3_eV_of_the_conduction_band_bottom_percent": {"V 3d": 62, "Se 4p": 28, "the rest": 10}, "shares_of_the_highest_filled_state_percent": {"V 3d": 81, "Se 4p": 18, "the rest": 1}, "shares_of_the_lowest_empty_state_percent": {"V 3d": 67, "Se 4p": 20, "the rest": 13}, "other_spins_edge_below_the_valence_band_top_eV": 0.11, "other_spins_edge_above_the_conduction_band_bottom_eV": 0.58, "top_and_bottom_have_opposite_spins": false}, "ground_state": {"method": "r²SCAN+rVV10", "program": "our DFT code", "energy_above_hull_meV_per_atom": 22, "magnetic_order": "ferromagnetic", "kind_of_order_is_decided_in_this_method": false}, "notes_on_the_results": {"notes": ["The highest energy at which Cs 5p holds most of the states is −8.26 eV, and the next band begins 3.80 eV above that.", "The remaining notes are on the crystal's structure and ground state.", "Another structure of this formula, one built by analogy with a form of CsRbVSe₃, in space group C2/m, lies 7 meV per atom below the crystal.", "The magnetic order is undecided, since the lowest states are too close to rank with confidence.", "The gap depends on the order: in r²SCAN+rVV10 and on the same k-points, another state, with opposed spins and no net moment, has a gap that is 0.05 eV wider."]}, "run_times": {"this_property": ["Our DFT code, r²SCAN+rVV10 single point with density of states (12 atoms, 80 k-points, 8×8×8 k-mesh for the density of states, spin-polarised): 2.0 min on 16 vCPUs (Intel Xeon)."]}}